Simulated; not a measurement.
{"material": "amorphous Ti₀.₇Si₀.₃O₂ on GaN", "family": "amorphous insulators on GaN and silicon carbide", "design": {"channel": "GaN", "host": "Ti", "guest": "Si", "share": 0.3, "nitrogen": 0}, "what": "one periodic stack of amorphous Ti₀.₇Si₀.₃O₂ and GaN(0001), with two interfaces", "formula": "Ga120Ti26H18N120O83Si11", "method": "Quenched from the melt with the learned potential PET-MAD, and partly relaxed in r²SCAN with the channel's inner planes held. The barriers use this stack's line-up, HSE06 edges for the channel, and dielectric-dependent PBE0 edges for the vibrating glass. The channel is two mirrored halves, whose backs are capped with hydrogen and face each other across a gap.", "check_against_measurements": {"summary": "Barriers for holes were compared with 18 photoemission values from three groups, mostly of simple oxides on GaN. A change of insulator within one group's values was 0.63 eV off, against 1.03 eV for predicting no change, but among the metal oxides alone it was hardly better than predicting no change. Barriers for electrons failed the same check (1.6 eV off, no better than no change), and oxynitrides, the interface's own dipole and the other properties are unchecked.", "properties": {"barrier for holes": {"bar": "missed, with an error in a change of 0.63 eV, where 0.5 was allowed and predicting no change gives 1.03", "least_change_taken_as_resolved": "0.65 eV"}}, "failed": {"barrier for electrons": "an error in a change of 1.63 eV, against a bar of 0.50 and 1.60 for predicting no change"}}, "known_limit": "Against 12 measured cases on GaN and SiC, ten of this method's conduction edges were within about 0.8 eV, as often high as low. MgO's was about 3 eV too low, and that of an oxide of Al and Ti 1.5 eV too high. So a change in the barrier for electrons between insulators was no better than predicting none.", "caveats": ["By our own rule, a cell is partly crystallised if its cations' strongest Bragg peak is over half a perfect crystal's. Glassy ones have 0.15 to 0.4 of it, and some lie between.", "The hybrid's gaps of these glasses can miss those of real films by about 2 eV either way. Silica's is 9.9 eV against a measured 8.9 (Afanas'ev and Stesmans, 2000), and MgO's barriers on GaN are 2.3 eV for holes and 0.1 for electrons, against a measured 1.2 and 2.8 (Supardan and colleagues, 2019)."], "against_photoemission": "This very pair wasn't compared. In the check's TiO₂ on GaN, the insulator's conduction edge over the channel's valence edge is 0.53 eV above one group's measured value, and the barrier for holes is 0.34 eV above one group's measured value. This design may miss by another amount.", "quench_ps": 13.8, "partly_crystallised": false, "strongest_bragg_peak_of_the_cations": 0.225, "barriers_ev": {"electrons": 0.827, "holes": 1.92}, "r2scan_gap_at_one_k_point_ev": 1.802, "largest_force_left_ev_angstrom": 0.426, "structure_from_learned_potential": {"lattice_angstrom": [[9.567, 5.524, 0.0], [-9.567, 5.524, 0.0], [0.0, 0.0, 46.206]], "sites_fractional": [["Ga", 0.991, 0.4907, 0.6061], ["Ga", 0.1642, 0.8342, 0.608], ["Ga", 0.9928, 0.9934, 0.6074], ["Ga", 0.1642, 0.3305, 0.6054], ["Ga", 0.3248, 0.6613, 0.6051], ["Ga", 0.3285, 0.1663, 0.6079], ["Ga", 0.4989, 0.5011, 0.6066], ["Ga", 0.666, 0.8268, 0.6061], ["Ga", 0.4985, 0.9891, 0.6086], ["Ga", 0.6583, 0.325, 0.6064], ["Ga", 0.8349, 0.6629, 0.6063], ["Ga", 0.8294, 0.1615, 0.6061], ["N", 0.1558, 0.663, 0.5934], ["N", 0.3357, 0.0012, 0.5949], ["N", 0.1618, 0.1601, 0.5934], ["N", 0.3307, 0.4977, 0.5925], ["N", 0.4974, 0.8258, 0.5925], ["N", 0.4941, 0.3309, 0.5937], ["N", 0.6687, 0.6617, 0.5922], ["N", 0.8294, 0.9966, 0.5929], ["N", 0.6602, 0.1586, 0.5934], ["N", 0.8248, 0.4905, 0.5926], ["N", 0.9993, 0.8319, 0.5928], ["N", 0.9967, 0.3287, 0.5928], ["Ga", 0.1648, 0.6666, 0.551], ["Ga", 0.3343, 0.0005, 0.5519], ["Ga", 0.1661, 0.1651, 0.5512], ["Ga", 0.3335, 0.5, 0.5506], ["Ga", 0.5002, 0.833, 0.5508], ["Ga", 0.4992, 0.3331, 0.5512], ["Ga", 0.6672, 0.666, 0.5507], ["Ga", 0.8331, 0.9995, 0.5509], ["Ga", 0.6654, 0.1652, 0.5512], ["Ga", 0.8321, 0.499, 0.5508], ["Ga", 0.0002, 0.8334, 0.5511], ["Ga", 0.9996, 0.3329, 0.5507], ["N", 0.0, 0.5, 0.5372], ["N", 0.1667, 0.8333, 0.5372], ["N", 0.0, 0.0, 0.5372], ["N", 0.1667, 0.3333, 0.5372], ["N", 0.3333, 0.6667, 0.5372], ["N", 0.3333, 0.1667, 0.5372], ["N", 0.5, 0.5, 0.5372], ["N", 0.6667, 0.8333, 0.5372], ["N", 0.5, 0.0, 0.5372], ["N", 0.6667, 0.3333, 0.5372], ["N", 0.8333, 0.6667, 0.5372], ["N", 0.8333, 0.1667, 0.5372], ["Ga", 0.0, 0.5, 0.4948], ["Ga", 0.1667, 0.8333, 0.4948], ["Ga", 0.0, 0.0, 0.4948], ["Ga", 0.1667, 0.3333, 0.4948], ["Ga", 0.3333, 0.6667, 0.4948], ["Ga", 0.3333, 0.1667, 0.4948], ["Ga", 0.5, 0.5, 0.4948], ["Ga", 0.6667, 0.8333, 0.4948], ["Ga", 0.5, 0.0, 0.4948], ["Ga", 0.6667, 0.3333, 0.4948], ["Ga", 0.8333, 0.6667, 0.4948], ["Ga", 0.8333, 0.1667, 0.4948], ["N", 0.1667, 0.6667, 0.481], ["N", 0.3333, 1.0, 0.481], ["N", 0.1667, 0.1667, 0.481], ["N", 0.3333, 0.5, 0.481], ["N", 0.5, 0.8333, 0.481], ["N", 0.5, 0.3333, 0.481], ["N", 0.6667, 0.6667, 0.481], ["N", 0.8333, 1.0, 0.481], ["N", 0.6667, 0.1667, 0.481], ["N", 0.8333, 0.5, 0.481], ["N", 0.0, 0.8333, 0.481], ["N", 1.0, 0.3333, 0.481], ["Ga", 0.1667, 0.6667, 0.4386], ["Ga", 0.3333, 1.0, 0.4386], ["Ga", 0.1667, 0.1667, 0.4386], ["Ga", 0.3333, 0.5, 0.4386], ["Ga", 0.5, 0.8333, 0.4386], ["Ga", 0.5, 0.3333, 0.4386], ["Ga", 0.6667, 0.6667, 0.4386], ["Ga", 0.8333, 1.0, 0.4386], ["Ga", 0.6667, 0.1667, 0.4386], ["Ga", 0.8333, 0.5, 0.4386], ["Ga", 0.0, 0.8333, 0.4386], ["Ga", 1.0, 0.3333, 0.4386], ["N", 0.0, 0.5, 0.4248], ["N", 0.1667, 0.8333, 0.4248], ["N", 0.0, 0.0, 0.4248], ["N", 0.1667, 0.3333, 0.4248], ["N", 0.3333, 0.6667, 0.4248], ["N", 0.3333, 0.1667, 0.4248], ["N", 0.5, 0.5, 0.4248], ["N", 0.6667, 0.8333, 0.4248], ["N", 0.5, 0.0, 0.4248], ["N", 0.6667, 0.3333, 0.4248], ["N", 0.8333, 0.6667, 0.4248], ["N", 0.8333, 0.1667, 0.4248], ["Ga", 0.0, 0.5, 0.3824], ["Ga", 0.1667, 0.8333, 0.3824], ["Ga", 0.0, 0.0, 0.3824], ["Ga", 0.1667, 0.3333, 0.3824], ["Ga", 0.3333, 0.6667, 0.3824], ["Ga", 0.3333, 0.1667, 0.3824], ["Ga", 0.5, 0.5, 0.3824], ["Ga", 0.6667, 0.8333, 0.3824], ["Ga", 0.5, 0.0, 0.3824], ["Ga", 0.6667, 0.3333, 0.3824], ["Ga", 0.8333, 0.6667, 0.3824], ["Ga", 0.8333, 0.1667, 0.3824], ["N", 0.1667, 0.6667, 0.3685], ["N", 0.3333, 1.0, 0.3685], ["N", 0.1667, 0.1667, 0.3685], ["N", 0.3333, 0.5, 0.3685], ["N", 0.5, 0.8333, 0.3685], ["N", 0.5, 0.3333, 0.3685], ["N", 0.6667, 0.6667, 0.3685], ["N", 0.8333, 1.0, 0.3685], ["N", 0.6667, 0.1667, 0.3685], ["N", 0.8333, 0.5, 0.3685], ["N", 0.0, 0.8333, 0.3685], ["N", 1.0, 0.3333, 0.3685], ["H", 0.3333, 1.0, 0.3465], ["H", 0.1667, 0.1667, 0.3465], ["H", 0.3333, 0.5, 0.3465], ["H", 0.5, 0.8333, 0.3465], ["H", 0.6667, 0.6667, 0.3465], ["H", 0.6667, 0.1667, 0.3465], ["H", 0.8333, 0.5, 0.3465], ["H", 0.0, 0.8333, 0.3465], ["H", 1.0, 0.3333, 0.3465], ["Ga", 0.9994, 0.5003, 0.0006], ["Ga", 0.1706, 0.8352, 0.0006], ["Ga", 0.0022, 0.0073, 0.0001], ["Ga", 0.1675, 0.3379, 0.0016], ["Ga", 0.3318, 0.6675, 0.0027], ["Ga", 0.3332, 0.1697, 0.9981], ["Ga", 0.5004, 0.5047, 0.0002], ["Ga", 0.6673, 0.8347, 0.9978], ["Ga", 0.4978, 0.9966, 0.9977], ["Ga", 0.6643, 0.3348, 0.9997], ["Ga", 0.8349, 0.6683, 0.0015], ["Ga", 0.83, 0.1683, 0.9991], ["N", 0.1632, 0.6677, 0.015], ["N", 0.3359, 0.0037, 0.0128], ["N", 0.1679, 0.17, 0.0141], ["N", 0.3331, 0.5014, 0.0156], ["N", 0.5017, 0.8344, 0.014], ["N", 0.4979, 0.3359, 0.0133], ["N", 0.67, 0.6713, 0.0135], ["N", 0.834, 0.0024, 0.0133], ["N", 0.6613, 0.1663, 0.0132], ["N", 0.8319, 0.501, 0.0148], ["N", 0.0029, 0.8382, 0.0133], ["N", 0.9973, 0.3324, 0.0138], ["Ga", 0.1659, 0.6667, 0.0567], ["Ga", 0.3347, 0.0012, 0.0555], ["Ga", 0.1673, 0.167, 0.0561], ["Ga", 0.3335, 0.5, 0.0569], ["Ga", 0.5012, 0.8343, 0.0559], ["Ga", 0.4996, 0.3336, 0.0556], ["Ga", 0.6669, 0.6678, 0.0559], ["Ga", 0.8333, 0.0002, 0.0555], ["Ga", 0.6656, 0.1663, 0.0555], ["Ga", 0.8329, 0.4998, 0.0564], ["Ga", 0.0007, 0.8343, 0.056], ["Ga", 0.9993, 0.3327, 0.0561], ["N", 0.0, 0.5, 0.0701], ["N", 0.1667, 0.8333, 0.0701], ["N", 0.0, 0.0, 0.0701], ["N", 0.1667, 0.3333, 0.0701], ["N", 0.3333, 0.6667, 0.0701], ["N", 0.3333, 0.1667, 0.0701], ["N", 0.5, 0.5, 0.0701], ["N", 0.6667, 0.8333, 0.0701], ["N", 0.5, 0.0, 0.0701], ["N", 0.6667, 0.3333, 0.0701], ["N", 0.8333, 0.6667, 0.0701], ["N", 0.8333, 0.1667, 0.0701], ["Ga", 0.0, 0.5, 0.1124], ["Ga", 0.1667, 0.8333, 0.1124], ["Ga", 0.0, 0.0, 0.1124], ["Ga", 0.1667, 0.3333, 0.1124], ["Ga", 0.3333, 0.6667, 0.1124], ["Ga", 0.3333, 0.1667, 0.1124], ["Ga", 0.5, 0.5, 0.1124], ["Ga", 0.6667, 0.8333, 0.1124], ["Ga", 0.5, 0.0, 0.1124], ["Ga", 0.6667, 0.3333, 0.1124], ["Ga", 0.8333, 0.6667, 0.1124], ["Ga", 0.8333, 0.1667, 0.1124], ["N", 0.1667, 0.6667, 0.1263], ["N", 0.3333, 1.0, 0.1263], ["N", 0.1667, 0.1667, 0.1263], ["N", 0.3333, 0.5, 0.1263], ["N", 0.5, 0.8333, 0.1263], ["N", 0.5, 0.3333, 0.1263], ["N", 0.6667, 0.6667, 0.1263], ["N", 0.8333, 1.0, 0.1263], ["N", 0.6667, 0.1667, 0.1263], ["N", 0.8333, 0.5, 0.1263], ["N", 0.0, 0.8333, 0.1263], ["N", 1.0, 0.3333, 0.1263], ["Ga", 0.1667, 0.6667, 0.1686], ["Ga", 0.3333, 1.0, 0.1686], ["Ga", 0.1667, 0.1667, 0.1686], ["Ga", 0.3333, 0.5, 0.1686], ["Ga", 0.5, 0.8333, 0.1686], ["Ga", 0.5, 0.3333, 0.1686], ["Ga", 0.6667, 0.6667, 0.1686], ["Ga", 0.8333, 1.0, 0.1686], ["Ga", 0.6667, 0.1667, 0.1686], ["Ga", 0.8333, 0.5, 0.1686], ["Ga", 0.0, 0.8333, 0.1686], ["Ga", 1.0, 0.3333, 0.1686], ["N", 0.0, 0.5, 0.1825], ["N", 0.1667, 0.8333, 0.1825], ["N", 0.0, 0.0, 0.1825], ["N", 0.1667, 0.3333, 0.1825], ["N", 0.3333, 0.6667, 0.1825], ["N", 0.3333, 0.1667, 0.1825], ["N", 0.5, 0.5, 0.1825], ["N", 0.6667, 0.8333, 0.1825], ["N", 0.5, 0.0, 0.1825], ["N", 0.6667, 0.3333, 0.1825], ["N", 0.8333, 0.6667, 0.1825], ["N", 0.8333, 0.1667, 0.1825], ["Ga", 0.0, 0.5, 0.2248], ["Ga", 0.1667, 0.8333, 0.2248], ["Ga", 0.0, 0.0, 0.2248], ["Ga", 0.1667, 0.3333, 0.2248], ["Ga", 0.3333, 0.6667, 0.2248], ["Ga", 0.3333, 0.1667, 0.2248], ["Ga", 0.5, 0.5, 0.2248], ["Ga", 0.6667, 0.8333, 0.2248], ["Ga", 0.5, 0.0, 0.2248], ["Ga", 0.6667, 0.3333, 0.2248], ["Ga", 0.8333, 0.6667, 0.2248], ["Ga", 0.8333, 0.1667, 0.2248], ["N", 0.1667, 0.6667, 0.2387], ["N", 0.3333, 1.0, 0.2387], ["N", 0.1667, 0.1667, 0.2387], ["N", 0.3333, 0.5, 0.2387], ["N", 0.5, 0.8333, 0.2387], ["N", 0.5, 0.3333, 0.2387], ["N", 0.6667, 0.6667, 0.2387], ["N", 0.8333, 1.0, 0.2387], ["N", 0.6667, 0.1667, 0.2387], ["N", 0.8333, 0.5, 0.2387], ["N", 0.0, 0.8333, 0.2387], ["N", 1.0, 0.3333, 0.2387], ["H", 0.3333, 1.0, 0.2608], ["H", 0.1667, 0.1667, 0.2608], ["H", 0.3333, 0.5, 0.2608], ["H", 0.5, 0.8333, 0.2608], ["H", 0.6667, 0.6667, 0.2608], ["H", 0.6667, 0.1667, 0.2608], ["H", 0.8333, 0.5, 0.2608], ["H", 0.0, 0.8333, 0.2608], ["H", 1.0, 0.3333, 0.2608], ["Ti", 0.7307, 0.9042, 0.7299], ["Ti", 0.07, 0.4732, 0.7995], ["Si", 0.4455, 0.361, 0.7809], ["O", 0.6734, 0.3704, 0.9607], ["O", 0.7909, 0.1503, 0.9603], ["Si", 0.2272, 0.2618, 0.6668], ["O", 0.6713, 0.227, 0.7974], ["O", 0.7372, 0.2157, 0.8588], ["Si", 0.5871, 0.663, 0.6643], ["O", 0.308, 0.9395, 0.784], ["O", 0.5446, 0.6971, 0.7428], ["O", 0.1227, 0.7679, 0.7465], ["O", 0.6259, 0.946, 0.8482], ["O", 0.8126, 0.6145, 0.739], ["O", 0.51, 0.1031, 0.7488], ["O", 0.8678, 0.6795, 0.9605], ["O", 0.7583, 0.3037, 0.7432], ["O", 0.9676, 0.9738, 0.646], ["O", 0.486, 0.9588, 0.9575], ["O", 0.9321, 0.7207, 0.7923], ["O", 0.5745, 0.3581, 0.7651], ["Ti", 0.0197, 0.8504, 0.9463], ["O", 0.8468, 0.8699, 0.7538], ["O", 0.016, 0.4255, 0.763], ["O", 0.495, 0.9399, 0.6477], ["O", 0.1574, 0.2269, 0.8446], ["O", 0.5375, 0.3463, 0.7025], ["O", 0.9188, 0.2947, 0.7003], ["O", 0.9018, 0.6877, 0.8564], ["O", 0.1297, 0.9117, 0.8269], ["O", 0.8079, 0.474, 0.6872], ["Ti", 0.801, 0.2805, 0.6701], ["Ti", 0.1766, 0.8592, 0.6841], ["O", 0.9233, 0.4936, 0.8192], ["Ti", 0.9568, 0.7695, 0.7571], ["O", 0.1754, 0.8425, 0.9593], ["Ti", 0.22, 0.0253, 0.7984], ["Ti", 0.9062, 0.2766, 0.7389], ["O", 0.3306, 0.2096, 0.6501], ["Ti", 0.5631, 0.5119, 0.8421], ["O", 0.1821, 0.4553, 0.8783], ["Ti", 0.309, 0.7966, 0.9344], ["O", 0.9391, 0.4537, 0.646], ["O", 0.6739, 0.7975, 0.6445], ["Si", 0.004, 0.1775, 0.8331], ["O", 0.2613, 0.5169, 0.7953], ["Si", 0.6276, 0.2443, 0.7652], ["O", 0.1, 0.9911, 0.7662], ["O", 0.3483, 0.7459, 0.7587], ["O", 0.3194, 0.1761, 0.9586], ["Si", 0.5415, 0.7831, 0.8411], ["O", 0.9901, 0.3048, 0.8189], ["O", 0.9706, 0.4859, 0.9616], ["Si", 0.978, 0.9846, 0.6801], ["Si", 0.7384, 0.0735, 0.8683], ["Si", 0.4062, 0.7918, 0.6638], ["O", 0.3725, 0.405, 0.7553], ["Ti", 0.9965, 0.6716, 0.8901], ["O", 0.259, 0.5341, 0.7224], ["Ti", 0.2569, 0.6459, 0.8822], ["O", 0.4967, 0.5536, 0.9626], ["O", 0.8148, 0.0769, 0.7491], ["O", 0.0744, 0.2299, 0.7449], ["O", 0.9721, 0.075, 0.8044], ["O", 0.1866, 0.3527, 0.9615], ["Si", 0.2301, 0.7798, 0.772], ["Ti", 0.2071, 0.2198, 0.9389], ["Ti", 0.976, 0.0587, 0.7666], ["O", 0.0703, 0.6684, 0.6828], ["O", 0.6293, 0.2883, 0.6463], ["Ti", 0.3491, 0.5304, 0.9433], ["O", 0.5708, 0.9148, 0.7203], ["O", 0.3181, 0.3657, 0.6929], ["O", 0.5039, 0.503, 0.8012], ["O", 0.658, 0.4173, 0.8382], ["O", 0.8899, 0.0978, 0.8579], ["Ti", 0.4304, 0.6226, 0.782], ["O", 0.1359, 0.6624, 0.9131], ["O", 0.3009, 0.6526, 0.9639], ["O", 0.6202, 0.6958, 0.8491], ["O", 0.5073, 0.5204, 0.6461], ["O", 0.0298, 0.0131, 0.9593], ["O", 0.1196, 0.6757, 0.8593], ["O", 0.3532, 0.0535, 0.6946], ["O", 0.5262, 0.7649, 0.8052], ["Ti", 0.6995, 0.517, 0.7106], ["O", 0.88, 0.6607, 0.6444], ["Ti", 0.8335, 0.4974, 0.945], ["O", 0.0157, 0.8306, 0.9089], ["Ti", 0.2414, 0.3664, 0.7274], ["O", 0.6713, 0.6432, 0.6912], ["O", 0.1677, 0.3263, 0.6443], ["Ti", 0.4113, 0.7122, 0.7233], ["O", 0.1374, 0.164, 0.9028], ["O", 0.3849, 0.7088, 0.853], ["O", 0.6791, 0.8645, 0.9585], ["O", 0.3317, 0.3863, 0.9177], ["O", 0.6197, 0.1599, 0.6909], ["Si", 0.931, 0.5782, 0.6646], ["Ti", 0.4885, 0.2232, 0.6748], ["O", 0.416, 0.4076, 0.862], ["Ti", 0.4905, 0.0264, 0.7137], ["O", 0.0334, 0.8886, 0.6958], ["Ti", 0.6649, 0.0015, 0.9411], ["O", 0.481, 0.7103, 0.6813], ["O", 0.3732, 0.6572, 0.914], ["O", 0.3685, 0.8737, 0.9022], ["O", 0.8155, 0.1704, 0.6459], ["O", 0.3437, 0.8217, 0.6946], ["O", 0.7086, 0.0359, 0.902], ["O", 0.1523, 0.6771, 0.7989], ["O", 0.8482, 0.5174, 0.9057], ["O", 0.1024, 0.144, 0.6869], ["Ti", 0.2356, 0.3234, 0.8796], ["O", 0.8336, 0.9516, 0.6975], ["Ti", 0.7575, 0.3347, 0.8299], ["Ti", 0.0194, 0.7093, 0.8291], ["O", 0.3455, 0.2182, 0.7973], ["O", 0.2956, 0.671, 0.6436], ["O", 0.1909, 0.8853, 0.6469]]}, "structure_after_r2scan": {"lattice_angstrom": [[9.567, 5.524, 0.0], [-9.567, 5.524, 0.0], [0.0, 0.0, 46.206]], "sites_fractional": [["Ga", 0.9942, 0.4921, 0.606], ["Ga", 0.1667, 0.836, 0.6081], ["Ga", 0.9952, 0.9938, 0.6073], ["Ga", 0.1671, 0.3317, 0.6061], ["Ga", 0.3279, 0.6631, 0.6056], ["Ga", 0.3312, 0.1674, 0.6081], ["Ga", 0.5015, 0.5026, 0.607], ["Ga", 0.6683, 0.8277, 0.606], ["Ga", 0.5011, 0.9899, 0.6089], ["Ga", 0.6606, 0.326, 0.6067], ["Ga", 0.8384, 0.664, 0.6067], ["Ga", 0.8315, 0.1626, 0.6063], ["N", 0.1591, 0.6646, 0.5937], ["N", 0.3382, 0.0023, 0.5951], ["N", 0.1642, 0.1614, 0.5938], ["N", 0.3331, 0.4992, 0.5928], ["N", 0.4996, 0.827, 0.5926], ["N", 0.4966, 0.3321, 0.594], ["N", 0.6716, 0.6626, 0.5925], ["N", 0.8317, 0.9977, 0.593], ["N", 0.6622, 0.1596, 0.5936], ["N", 0.8275, 0.4915, 0.5928], ["N", 0.0018, 0.8326, 0.5928], ["N", 0.9994, 0.3296, 0.5931], ["Ga", 0.1652, 0.6669, 0.5511], ["Ga", 0.3346, 0.0007, 0.5519], ["Ga", 0.1664, 0.1655, 0.5513], ["Ga", 0.3337, 0.5002, 0.5508], ["Ga", 0.5004, 0.8331, 0.5509], ["Ga", 0.4996, 0.3334, 0.5513], ["Ga", 0.6677, 0.6661, 0.5508], ["Ga", 0.8333, 0.9997, 0.5509], ["Ga", 0.6655, 0.1652, 0.5513], ["Ga", 0.8322, 0.4991, 0.5509], ["Ga", 0.0004, 0.8334, 0.551], ["Ga", 0.0, 0.3329, 0.5508], ["N", 0.0, 0.5, 0.5372], ["N", 0.1667, 0.8333, 0.5372], ["N", 0.0, 0.0, 0.5372], ["N", 0.1667, 0.3333, 0.5372], ["N", 0.3333, 0.6667, 0.5372], ["N", 0.3333, 0.1667, 0.5372], ["N", 0.5, 0.5, 0.5372], ["N", 0.6667, 0.8333, 0.5372], ["N", 0.5, 0.0, 0.5372], ["N", 0.6667, 0.3333, 0.5372], ["N", 0.8333, 0.6667, 0.5372], ["N", 0.8333, 0.1667, 0.5372], ["Ga", 0.0, 0.5, 0.4948], ["Ga", 0.1667, 0.8333, 0.4948], ["Ga", 0.0, 0.0, 0.4948], ["Ga", 0.1667, 0.3333, 0.4948], ["Ga", 0.3333, 0.6667, 0.4948], ["Ga", 0.3333, 0.1667, 0.4948], ["Ga", 0.5, 0.5, 0.4948], ["Ga", 0.6667, 0.8333, 0.4948], ["Ga", 0.5, 0.0, 0.4948], ["Ga", 0.6667, 0.3333, 0.4948], ["Ga", 0.8333, 0.6667, 0.4948], ["Ga", 0.8333, 0.1667, 0.4948], ["N", 0.1667, 0.6667, 0.481], ["N", 0.3333, 1.0, 0.481], ["N", 0.1667, 0.1667, 0.481], ["N", 0.3333, 0.5, 0.481], ["N", 0.5, 0.8333, 0.481], ["N", 0.5, 0.3333, 0.481], ["N", 0.6667, 0.6667, 0.481], ["N", 0.8333, 1.0, 0.481], ["N", 0.6667, 0.1667, 0.481], ["N", 0.8333, 0.5, 0.481], ["N", 0.0, 0.8333, 0.481], ["N", 1.0, 0.3333, 0.481], ["Ga", 0.1667, 0.6667, 0.4386], ["Ga", 0.3333, 1.0, 0.4386], ["Ga", 0.1667, 0.1667, 0.4386], ["Ga", 0.3333, 0.5, 0.4386], ["Ga", 0.5, 0.8333, 0.4386], ["Ga", 0.5, 0.3333, 0.4386], ["Ga", 0.6667, 0.6667, 0.4386], ["Ga", 0.8333, 1.0, 0.4386], ["Ga", 0.6667, 0.1667, 0.4386], ["Ga", 0.8333, 0.5, 0.4386], ["Ga", 0.0, 0.8333, 0.4386], ["Ga", 1.0, 0.3333, 0.4386], ["N", 0.0, 0.5, 0.4248], ["N", 0.1667, 0.8333, 0.4248], ["N", 0.0, 0.0, 0.4248], ["N", 0.1667, 0.3333, 0.4248], ["N", 0.3333, 0.6667, 0.4248], ["N", 0.3333, 0.1667, 0.4248], ["N", 0.5, 0.5, 0.4248], ["N", 0.6667, 0.8333, 0.4248], ["N", 0.5, 0.0, 0.4248], ["N", 0.6667, 0.3333, 0.4248], ["N", 0.8333, 0.6667, 0.4248], ["N", 0.8333, 0.1667, 0.4248], ["Ga", 0.0, 0.5, 0.3824], ["Ga", 0.1667, 0.8333, 0.3824], ["Ga", 0.0, 0.0, 0.3824], ["Ga", 0.1667, 0.3333, 0.3824], ["Ga", 0.3333, 0.6667, 0.3824], ["Ga", 0.3333, 0.1667, 0.3824], ["Ga", 0.5, 0.5, 0.3824], ["Ga", 0.6667, 0.8333, 0.3824], ["Ga", 0.5, 0.0, 0.3824], ["Ga", 0.6667, 0.3333, 0.3824], ["Ga", 0.8333, 0.6667, 0.3824], ["Ga", 0.8333, 0.1667, 0.3824], ["N", 0.1667, 0.6667, 0.3685], ["N", 0.3333, 1.0, 0.3685], ["N", 0.1667, 0.1667, 0.3685], ["N", 0.3333, 0.5, 0.3685], ["N", 0.5, 0.8333, 0.3685], ["N", 0.5, 0.3333, 0.3685], ["N", 0.6667, 0.6667, 0.3685], ["N", 0.8333, 1.0, 0.3685], ["N", 0.6667, 0.1667, 0.3685], ["N", 0.8333, 0.5, 0.3685], ["N", 0.0, 0.8333, 0.3685], ["N", 1.0, 0.3333, 0.3685], ["H", 0.3333, 1.0, 0.3465], ["H", 0.1667, 0.1667, 0.3465], ["H", 0.3333, 0.5, 0.3465], ["H", 0.5, 0.8333, 0.3465], ["H", 0.6667, 0.6667, 0.3465], ["H", 0.6667, 0.1667, 0.3465], ["H", 0.8333, 0.5, 0.3465], ["H", 0.0, 0.8333, 0.3465], ["H", 1.0, 0.3333, 0.3465], ["Ga", 0.0012, 0.5016, 0.0009], ["Ga", 0.173, 0.8365, 0.0005], ["Ga", 0.0038, 0.0078, 0.0001], ["Ga", 0.1684, 0.3377, 0.0014], ["Ga", 0.3347, 0.6692, 0.0031], ["Ga", 0.3352, 0.1704, 0.9991], ["Ga", 0.5027, 0.5058, 0.0006], ["Ga", 0.6669, 0.8367, 0.9975], ["Ga", 0.5001, 0.9996, 0.0002], ["Ga", 0.6672, 0.3367, 0.9998], ["Ga", 0.8366, 0.67, 0.0016], ["Ga", 0.829, 0.1674, 0.9987], ["N", 0.166, 0.6688, 0.0148], ["N", 0.3356, 0.0047, 0.0137], ["N", 0.1692, 0.171, 0.0142], ["N", 0.3344, 0.5016, 0.0155], ["N", 0.5035, 0.8353, 0.0148], ["N", 0.5006, 0.3373, 0.0133], ["N", 0.6712, 0.6732, 0.0133], ["N", 0.835, 0.0029, 0.0129], ["N", 0.6646, 0.1696, 0.0139], ["N", 0.8345, 0.5033, 0.0148], ["N", 0.0049, 0.8393, 0.0133], ["N", 0.9981, 0.3324, 0.0133], ["Ga", 0.1661, 0.6669, 0.0566], ["Ga", 0.3343, 0.0011, 0.0559], ["Ga", 0.1674, 0.1672, 0.0562], ["Ga", 0.3335, 0.4999, 0.0569], ["Ga", 0.5014, 0.8341, 0.0564], ["Ga", 0.5, 0.3336, 0.0557], ["Ga", 0.6673, 0.6683, 0.0558], ["Ga", 0.8332, 0.0002, 0.0553], ["Ga", 0.6661, 0.167, 0.0558], ["Ga", 0.8331, 0.5, 0.0564], ["Ga", 0.001, 0.8345, 0.056], ["Ga", 0.9992, 0.3326, 0.0558], ["N", 0.0, 0.5, 0.0701], ["N", 0.1667, 0.8333, 0.0701], ["N", 0.0, 0.0, 0.0701], ["N", 0.1667, 0.3333, 0.0701], ["N", 0.3333, 0.6667, 0.0701], ["N", 0.3333, 0.1667, 0.0701], ["N", 0.5, 0.5, 0.0701], ["N", 0.6667, 0.8333, 0.0701], ["N", 0.5, 0.0, 0.0701], ["N", 0.6667, 0.3333, 0.0701], ["N", 0.8333, 0.6667, 0.0701], ["N", 0.8333, 0.1667, 0.0701], ["Ga", 0.0, 0.5, 0.1124], ["Ga", 0.1667, 0.8333, 0.1124], ["Ga", 0.0, 0.0, 0.1124], ["Ga", 0.1667, 0.3333, 0.1124], ["Ga", 0.3333, 0.6667, 0.1124], ["Ga", 0.3333, 0.1667, 0.1124], ["Ga", 0.5, 0.5, 0.1124], ["Ga", 0.6667, 0.8333, 0.1124], ["Ga", 0.5, 0.0, 0.1124], ["Ga", 0.6667, 0.3333, 0.1124], ["Ga", 0.8333, 0.6667, 0.1124], ["Ga", 0.8333, 0.1667, 0.1124], ["N", 0.1667, 0.6667, 0.1263], ["N", 0.3333, 1.0, 0.1263], ["N", 0.1667, 0.1667, 0.1263], ["N", 0.3333, 0.5, 0.1263], ["N", 0.5, 0.8333, 0.1263], ["N", 0.5, 0.3333, 0.1263], ["N", 0.6667, 0.6667, 0.1263], ["N", 0.8333, 1.0, 0.1263], ["N", 0.6667, 0.1667, 0.1263], ["N", 0.8333, 0.5, 0.1263], ["N", 0.0, 0.8333, 0.1263], ["N", 1.0, 0.3333, 0.1263], ["Ga", 0.1667, 0.6667, 0.1686], ["Ga", 0.3333, 1.0, 0.1686], ["Ga", 0.1667, 0.1667, 0.1686], ["Ga", 0.3333, 0.5, 0.1686], ["Ga", 0.5, 0.8333, 0.1686], ["Ga", 0.5, 0.3333, 0.1686], ["Ga", 0.6667, 0.6667, 0.1686], ["Ga", 0.8333, 1.0, 0.1686], ["Ga", 0.6667, 0.1667, 0.1686], ["Ga", 0.8333, 0.5, 0.1686], ["Ga", 0.0, 0.8333, 0.1686], ["Ga", 1.0, 0.3333, 0.1686], ["N", 0.0, 0.5, 0.1825], ["N", 0.1667, 0.8333, 0.1825], ["N", 0.0, 0.0, 0.1825], ["N", 0.1667, 0.3333, 0.1825], ["N", 0.3333, 0.6667, 0.1825], ["N", 0.3333, 0.1667, 0.1825], ["N", 0.5, 0.5, 0.1825], ["N", 0.6667, 0.8333, 0.1825], ["N", 0.5, 0.0, 0.1825], ["N", 0.6667, 0.3333, 0.1825], ["N", 0.8333, 0.6667, 0.1825], ["N", 0.8333, 0.1667, 0.1825], ["Ga", 0.0, 0.5, 0.2248], ["Ga", 0.1667, 0.8333, 0.2248], ["Ga", 0.0, 0.0, 0.2248], ["Ga", 0.1667, 0.3333, 0.2248], ["Ga", 0.3333, 0.6667, 0.2248], ["Ga", 0.3333, 0.1667, 0.2248], ["Ga", 0.5, 0.5, 0.2248], ["Ga", 0.6667, 0.8333, 0.2248], ["Ga", 0.5, 0.0, 0.2248], ["Ga", 0.6667, 0.3333, 0.2248], ["Ga", 0.8333, 0.6667, 0.2248], ["Ga", 0.8333, 0.1667, 0.2248], ["N", 0.1667, 0.6667, 0.2387], ["N", 0.3333, 1.0, 0.2387], ["N", 0.1667, 0.1667, 0.2387], ["N", 0.3333, 0.5, 0.2387], ["N", 0.5, 0.8333, 0.2387], ["N", 0.5, 0.3333, 0.2387], ["N", 0.6667, 0.6667, 0.2387], ["N", 0.8333, 1.0, 0.2387], ["N", 0.6667, 0.1667, 0.2387], ["N", 0.8333, 0.5, 0.2387], ["N", 0.0, 0.8333, 0.2387], ["N", 1.0, 0.3333, 0.2387], ["H", 0.3333, 1.0, 0.2608], ["H", 0.1667, 0.1667, 0.2608], ["H", 0.3333, 0.5, 0.2608], ["H", 0.5, 0.8333, 0.2608], ["H", 0.6667, 0.6667, 0.2608], ["H", 0.6667, 0.1667, 0.2608], ["H", 0.8333, 0.5, 0.2608], ["H", 0.0, 0.8333, 0.2608], ["H", 1.0, 0.3333, 0.2608], ["Ti", 0.7447, 0.9123, 0.73], ["Ti", 0.0824, 0.4795, 0.7998], ["Si", 0.4648, 0.368, 0.7827], ["O", 0.6827, 0.3728, 0.9607], ["O", 0.7826, 0.1458, 0.9604], ["Si", 0.2349, 0.2636, 0.6672], ["O", 0.688, 0.226, 0.7972], ["O", 0.747, 0.2135, 0.8586], ["Si", 0.5943, 0.6674, 0.6644], ["O", 0.3271, 0.9462, 0.7847], ["O", 0.5627, 0.7078, 0.7436], ["O", 0.1416, 0.78, 0.7464], ["O", 0.6334, 0.9398, 0.8508], ["O", 0.8273, 0.6216, 0.7382], ["O", 0.5231, 0.112, 0.7487], ["O", 0.872, 0.6819, 0.9606], ["O", 0.7748, 0.3103, 0.7434], ["O", 0.9713, 0.9676, 0.6458], ["O", 0.4862, 0.9629, 0.9612], ["O", 0.944, 0.7268, 0.791], ["O", 0.5952, 0.3666, 0.7673], ["Ti", 0.0257, 0.8517, 0.9463], ["O", 0.8637, 0.8791, 0.7531], ["O", 0.0323, 0.4273, 0.7632], ["O", 0.5008, 0.9446, 0.6482], ["O", 0.1645, 0.2241, 0.8435], ["O", 0.551, 0.3518, 0.704], ["O", 0.9321, 0.3023, 0.6996], ["O", 0.912, 0.6948, 0.8557], ["O", 0.1442, 0.913, 0.8271], ["O", 0.8193, 0.479, 0.6873], ["Ti", 0.8106, 0.2856, 0.6702], ["Ti", 0.1865, 0.8632, 0.6845], ["O", 0.9335, 0.4997, 0.8175], ["Ti", 0.9731, 0.7787, 0.7561], ["O", 0.1769, 0.8408, 0.9595], ["Ti", 0.2386, 0.0308, 0.7995], ["Ti", 0.9225, 0.2839, 0.7383], ["O", 0.3375, 0.2108, 0.6504], ["Ti", 0.5753, 0.5074, 0.8442], ["O", 0.1789, 0.4377, 0.8786], ["Ti", 0.331, 0.7997, 0.9347], ["O", 0.9501, 0.4581, 0.6463], ["O", 0.6774, 0.8019, 0.6445], ["Si", 0.0114, 0.1815, 0.8329], ["O", 0.2754, 0.5226, 0.7966], ["Si", 0.6443, 0.2503, 0.7656], ["O", 0.1168, 0.9989, 0.7677], ["O", 0.3645, 0.7528, 0.7595], ["O", 0.3242, 0.1742, 0.9592], ["Si", 0.5496, 0.7774, 0.8432], ["O", 0.9986, 0.3138, 0.8208], ["O", 0.9801, 0.4961, 0.9615], ["Si", 0.9852, 0.9836, 0.6797], ["Si", 0.7496, 0.0732, 0.8691], ["Si", 0.4149, 0.796, 0.6644], ["O", 0.3935, 0.4153, 0.757], ["Ti", 0.0068, 0.678, 0.8888], ["O", 0.2783, 0.5401, 0.7238], ["Ti", 0.2542, 0.6253, 0.8812], ["O", 0.4989, 0.5429, 0.9621], ["O", 0.832, 0.0863, 0.7484], ["O", 0.0931, 0.2375, 0.7444], ["O", 0.9762, 0.0841, 0.8032], ["O", 0.1912, 0.35, 0.9613], ["Si", 0.2468, 0.7884, 0.7721], ["Ti", 0.2138, 0.216, 0.9389], ["Ti", 0.9934, 0.0664, 0.7661], ["O", 0.0804, 0.6722, 0.6835], ["O", 0.638, 0.2955, 0.6469], ["Ti", 0.3533, 0.5246, 0.9433], ["O", 0.5847, 0.9235, 0.7204], ["O", 0.3278, 0.3617, 0.6938], ["O", 0.5192, 0.5074, 0.8033], ["O", 0.672, 0.4149, 0.8387], ["O", 0.8994, 0.0967, 0.8576], ["Ti", 0.4447, 0.6243, 0.7832], ["O", 0.1664, 0.6906, 0.9097], ["O", 0.3173, 0.6556, 0.964], ["O", 0.625, 0.6883, 0.8524], ["O", 0.5138, 0.5236, 0.6466], ["O", 0.0359, 0.0149, 0.9595], ["O", 0.1209, 0.6645, 0.8578], ["O", 0.3649, 0.0593, 0.6946], ["O", 0.5405, 0.7631, 0.8071], ["Ti", 0.7121, 0.5252, 0.7102], ["O", 0.8908, 0.6645, 0.6445], ["Ti", 0.8405, 0.502, 0.9449], ["O", 0.0252, 0.833, 0.9087], ["Ti", 0.2616, 0.3738, 0.7289], ["O", 0.6818, 0.65, 0.6909], ["O", 0.18, 0.3341, 0.6451], ["Ti", 0.4277, 0.7207, 0.7243], ["O", 0.1489, 0.1535, 0.9022], ["O", 0.3905, 0.7024, 0.8536], ["O", 0.6695, 0.8613, 0.9581], ["O", 0.3358, 0.3808, 0.9175], ["O", 0.6327, 0.1695, 0.6916], ["Si", 0.9424, 0.5825, 0.6647], ["Ti", 0.4985, 0.2314, 0.6755], ["O", 0.4255, 0.3953, 0.8628], ["Ti", 0.5029, 0.0337, 0.7139], ["O", 0.0426, 0.8912, 0.6965], ["Ti", 0.6542, 0.9987, 0.9406], ["O", 0.4898, 0.7144, 0.6819], ["O", 0.3692, 0.6455, 0.9129], ["O", 0.4482, 0.9063, 0.9104], ["O", 0.8215, 0.1732, 0.6461], ["O", 0.3543, 0.8261, 0.6954], ["O", 0.7307, 0.0457, 0.9031], ["O", 0.1655, 0.6833, 0.7984], ["O", 0.8679, 0.5237, 0.9053], ["O", 0.1077, 0.1432, 0.686], ["Ti", 0.2426, 0.3108, 0.8793], ["O", 0.8424, 0.9537, 0.697], ["Ti", 0.7732, 0.3343, 0.8296], ["Ti", 0.0287, 0.7104, 0.8283], ["O", 0.3637, 0.2248, 0.7987], ["O", 0.3043, 0.6749, 0.6443], ["O", 0.197, 0.887, 0.6472]]}, "definitions": "The barrier for holes is the channel's valence edge less the insulator's, and that for electrons is the insulator's conduction edge less the channel's. By our own rule, the glass's valence edge passes over one filled level for every 20 anions, which in oxides usually puts it 0.2 to 0.7 eV under the highest, and with nitrogen can put it further. Its conduction edge passes over up to as many empty levels that are spread over fewer than ten atoms.", "run_times": ["r²SCAN and HSE06 on the channel's crystal (4 atoms): 11 s on 16 vCPUs (Intel Xeon).", "melt, quench and vibrations of the glass with PET-MAD, 6 runs (108 atoms): 1,566 to 6,342 s each on 4 vCPUs (AMD EPYC, Intel Xeon).", "r²SCAN relaxation of the glass in the DFT code, 6 runs (108 atoms): 240 to 844 s each on 16 vCPUs (AMD EPYC, Intel Xeon).", "levels of the glass in the DFT code, once with HSE06 and twice with dielectric-dependent PBE0, 6 runs (108 atoms): 323 to 597 s each on 16 vCPUs (AMD EPYC, Intel Xeon).", "melt and quench of the insulator on the channel with PET-MAD, 10 runs (288 atoms): 928 to 2,780 s each on 16 vCPUs (AMD EPYC, Intel Xeon).", "r²SCAN relaxation of the stack in the DFT code, 10 runs (378 atoms): 370 to 605 s each on 16 vCPUs (AMD EPYC, Intel Xeon)."]}